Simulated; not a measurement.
{"formula": "Ti3SBr6Cl", "space_group": "P3m1", "property": "relaxed structure and formation energy", "method": {"name": "r²SCAN+U+rVV10 (U = 1.4 eV on Ti)", "program": "dft", "known_error": "On oxides and halides with a U in our tests, it missed measured formation enthalpies by 0.03 eV per atom and volumes by 2% on average. Its competing phases and elements may have used any of our builds. Put on one zero, their energies agreed within 0.13 meV per atom in nine of ten, but about one magnetic run in fifty ended in another state."}, "notes": ["A learned potential took the relaxation's first steps, and DFT finished it. No distortion of lower symmetry was looked for, except any that an order of spins or orbitals brings, so the crystal may be unstable against one.", "The hull is built from a list of measured and predicted phases of these elements, in the same method. Most of those were relaxed by a learned potential and then loosely by DFT, which in a few left the potential's cell as it was.", "The energies of the metals with a U, and of O₂, F₂ and Cl₂, each have a shift that is fitted to measured formation enthalpies.", "A label such as Br1 counts that element's sites, in the structure's order.", "Our list of phases has no other structure of this formula, so none was compared.", "Its gap is called direct or indirect in the zone of the magnetic cell, which is twice as large as the crystal's primitive cell and folds its bands.", "In our tests on five chlorides and bromides, the gap in r²SCAN with a U was up to 1.5 eV too narrow.", "r²SCAN+U+rVV10 can choose the wrong magnetic order, or give one to a crystal that really has none.", "A U can give moments to a compound with one d electron that really has none, as it does the metal SrVO₃, and VO₂, whose ions really pair."], "caution": "Some of these results are doubtful; see the notes after them.", "structure": {"cell": {"a": 7.359, "c": 6.105}, "sites": [["Ti", "3d", 0.1601, 0.8399, 0], ["S", "1a", 0, 0, 0.2105], ["Br", "3d", 0.4974, 0.5026, 0.237], ["Br", "3d", 0.8358, 0.1642, 0.7439], ["Cl", "1b", "1/3", "2/3", 0.7774]], "relaxed_in": "r²SCAN+U+rVV10 (U = 1.4 eV on Ti)", "before_relaxation": {"source": "a calculated one, made by putting other elements into a structure from the Materials Project or the Crystallography Open Database and relaxing it with the learned potential PET-OMat", "space_group": "P3m1", "cell": {"a": 7.215, "c": 6.679}, "sites": [["Ti", "3d", 0.1488, 0.8512, 0], ["S", "1a", 0, 0, 0.2208], ["Br", "3d", 0.4996, 0.5004, 0.2128], ["Br", "3d", 0.8349, 0.1651, 0.7578], ["Cl", "1b", "1/3", "2/3", 0.8082]]}}, "values": {"formation_energy_eV_per_atom": -1.48, "energy_above_hull_meV_per_atom": 18, "band_gap_eV": 1.54, "gap_is_direct": false, "least_direct_gap_eV": 1.56, "density_g_per_cm3": 4.0, "volume_Å3_per_atom": 26.03, "magnetic_order": "antiferromagnetic", "kind_of_order_is_decided_in_this_method": true, "net_moment_μB_per_formula_unit": 0.0, "dimensions_of_bonding": 2, "is_polar": true, "nearest_neighbours_Å": {"Ti–S": 2.41, "Ti–Br": 2.59, "Ti–Cl": 2.59}, "neighbours": {"Ti": "1 S at 2.41 Å, 4 Br at 2.59 Å and 1 Cl at 2.59 Å [TiSBr₄Cl octahedron, angles 85 to 95°]", "S": "3 Ti at 2.41 Å", "Br1": "2 Ti at 2.59 Å (95° apart)", "Br2": "2 Ti at 2.59 Å (86° apart)", "Cl": "3 Ti at 2.59 Å"}, "shortest_distances_of_other_pairs_Å": {"Ti–Ti": 3.53}, "lowest_mixture_of_other_formulas": [{"formula": "TiBr3", "space_group": "P-1", "share_of_atoms": 0.727, "formation_energy_eV_per_atom": -1.432, "structure_is_from": "the Materials Project"}, {"formula": "Ti2S3", "space_group": "Cc", "share_of_atoms": 0.151, "formation_energy_eV_per_atom": -1.496, "structure_is_by_analogy": true}, {"formula": "TiCl3", "space_group": "P-1", "share_of_atoms": 0.121, "formation_energy_eV_per_atom": -1.898, "structure_is_from": "the Materials Project"}], "energy_above_that_mixture_meV_per_atom": 18}, "notes_on_the_results": {"notes": ["Through its 1 S, 4 Br and 1 Cl, Ti shares edges with 4 Ti.", "The strongest bonds, judged by their lengths, form layers, and the shortest contact between those is Br–Br at 3.77 Å.", "The formation energy is relative to Ti's fitted energy, orthorhombic S₈, solid Br₂ and Cl₂'s fitted energy.", "In its magnetic order, a distortion shifts atoms by up to 0.01 Å, which is averaged out in the structure that is given.", "Occupations of the d shells' natural orbitals, out of 1 for each spin, with U = 1.4 eV on Ti: Ti, majority 0.97, 0.28, 0.27, 0.12, 0.10 and minority 0.25, 0.24, 0.10, 0.09, 0.06.", "The electrons with a U may settle in several states, and this is the lowest that a search found in this cell."]}, "run_times": {"relaxation_and_ground_state": ["The learned potential PET-MAD, first guess at the structure, which DFT may not use (11 atoms): 9 s on 4 vCPUs (AMD EPYC).", "r²SCAN+U+rVV10 single point, 8 runs: from 9 s (11 atoms, 36 k-points, light settings) to 40 s (11 atoms, 48 k-points, spin-polarised) on 4 vCPUs (Intel Xeon), summing to 3.8 min.", "r²SCAN+U+rVV10 single point, 13 runs (spin-polarised, light settings): from 8 s (22 atoms, 18 k-points) to 34 s (22 atoms, 24 k-points) on 16 vCPUs (Intel Xeon), summing to 3.5 min.", "r²SCAN+U+rVV10 relaxation, 6 runs (spin-polarised): from 16 s (11 atoms, 48 k-points, 9 steps) to 58 s (22 atoms, 108 k-points, 2 steps) on 16 vCPUs, summing to 3.1 min.", "r²SCAN+U+rVV10 search for the lowest filling of the orbitals (22 atoms, 9 k-points, spin-polarised, light settings): 14 min on 4 vCPUs (Intel Xeon).", "r²SCAN+U+rVV10 single point with band energies, 2 runs (22 atoms, 108 k-points, spin-polarised): 58 s (bands at 47 k-points) and 1.9 min (bands at 38 k-points) on 16 vCPUs (Intel Xeon).", "Together these used 3.7 vCPU-hours."]}}